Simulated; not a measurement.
{"formula": "ZrNiAs", "space_group": "P6_3/mmc", "property": "electric field gradients and quadrupole couplings", "method": {"name": "r²SCAN", "program": "our DFT code", "known_error": "In our tests on 74 crystals, 83 quadrupole couplings of various elements lay typically 10% from the measured ones, and within 25% four times in five, though small ones can be far off."}, "notes": ["The gradients are for atoms at rest. Vzz is the tensor's principal value of largest size. A coupling is the size of eQVzz/h, for the isotope's tabulated quadrupole moment Q (Stone, IAEA, INDC(NDS)-0833, 2021).", "The gradient at Ni is less sure than the known error says. In our repeats of gradients over 0.3 × 10²¹ V/m² that passed our other checks, our DFT code's and VASP's sizes differed by over a quarter at 17 of 48 sites of Ni and 12 of 44 of Ir, against 4% of all others."], "caution": "Some of these results are doubtful; see the notes after them.", "structure": {"cell": {"a": 3.876, "c": 7.37}, "sites": [["Zr", "2a", 0, 0, 0], ["Ni", "2c", "1/3", "2/3", 0.25], ["As", "2d", "1/3", "2/3", 0.75]], "relaxed_in": "r²SCAN", "starting_structure": "a calculated one from the Alexandria database"}, "values": {"sites": {"Zr": {"Vzz_1e21_V_per_m2": 0.51, "asymmetry": 0.0, "isotope": "91Zr", "quadrupole_coupling_size_MHz": 2.18, "highest_NQR_line_MHz": 0.655}, "Ni": {"Vzz_1e21_V_per_m2": -1.33, "asymmetry": 0.0, "isotope": "61Ni", "quadrupole_coupling_size_MHz": 5.2, "highest_NQR_line_MHz": 2.6}, "As": {"Vzz_1e21_V_per_m2": 2.54, "asymmetry": 0.0, "Vzz_axis": "along c", "isotope": "75As", "quadrupole_coupling_size_MHz": 19.1, "highest_NQR_line_MHz": 9.55}}}, "ground_state": {"method": "r²SCAN", "program": "our DFT code", "energy_above_hull_meV_per_atom": 1, "magnetic_order": "none"}, "notes_on_the_results": {"notes": ["By Löwdin's projections, As's p orbital along the axis of Vzz holds 1.35 electrons, and the two across it 1.31 each on average. These counts move charge from anions to cations, so they compare only between sites with like neighbours, and to about 0.03 electron. In our tests an imbalance of under 0.2 electron followed the gradient poorly.", "At Zr and Ni, a coarser mesh of k-points may change the gradient by up to a quarter, or by 0.04 × 10²¹ V/m² where it is small."]}, "run_times": {"this_property": ["Our DFT code, r²SCAN single point with electric field gradients, 2 runs (6 atoms): 34 s (2,304 k-points) and 57 s (4,851 k-points) on 4 vCPUs (Intel Xeon).", "Our DFT code, r²SCAN single point (6 atoms, 1,183 k-points): 20 s on 4 vCPUs (Intel Xeon).", "Together these used 7.4 vCPU-minutes."]}}